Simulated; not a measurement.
{"formula": "Th2Co17", "space_group": "R-3m", "property": "Bader charges", "method": {"name": "r²SCAN, with Bader's analysis of the density", "program": "our DFT code", "known_error": "In our tests on over 100 crystals, our DFT code's and VASP's mean charges of an element differed by 0.01 e in the median, and by about 0.3 e at most, in perchlorates, where our DFT code's match a calculation with all the electrons."}, "notes": ["Sites are numbered by element in the order of the structure's list, and are given only where an element's atoms differ by 0.05 e or more.", "A Bader charge is not an oxidation state: in a salt it's usually smaller, and in an alloy it also counts how the atoms share the space.", "Our own script averages the atoms' charges, and gives any maximum of the density on a bond between two like atoms of a non-metal or metalloid to those atoms.", "Electrons between the atoms, as in an electride, count as an atom's unless the density has a maximum there.", "The values leave out spin–orbit coupling.", "The remaining notes are on the crystal's structure and ground state.", "r²SCAN can give a metal moments that are too large, or that the real one lacks, and can choose the wrong order."], "structure": {"cell": {"a": 8.338, "c": 12.183}, "sites": [["Th", "6c", 0, 0, 0.3431], ["Co", "6c", 0, 0, 0.095], ["Co", "9d", 0.5, 0, 0.5], ["Co", "18f", 0.2813, 0, 0], ["Co", "18h", 0.1648, 0.8352, 0.1787]], "relaxed_in": "r²SCAN", "starting_structure": "a calculated one from the Materials Project"}, "values": {"mean_charges_e": {"Th": 1.7, "Co": -0.2}, "charges_of_unlike_sites_e": {"Co1": -0.02, "Co2": -0.2, "Co3": -0.19, "Co4": -0.27}, "mean_basin_volumes_Å3": {"Th": 20.0, "Co": 12.0}}, "ground_state": {"method": "r²SCAN", "program": "our DFT code", "energy_above_hull_meV_per_atom": 0, "magnetic_order": "ferromagnetic"}, "run_times": {"this_property": ["Our DFT code, r²SCAN single point with Bader charges (19 atoms, 400 k-points, spin-polarised): 66 s on 16 vCPUs (AMD EPYC)."]}}